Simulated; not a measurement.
{"formula": "TiRuIrGa", "space_group": "F-43m", "property": "Mössbauer parameters", "of": {"nucleus": "99Ru"}, "method": {"name": "r²SCAN", "program": "dft", "known_error": "In our tests its isomer shifts missed 11 measured ones by 0.06 mm/s on average, of a range of 1.9."}, "notes": ["The parameters are for atoms at rest. Velocities are for the γ ray of 89.4 keV.", "The isomer shift is against Ru metal, from the density at the nucleus by a straight line that is fitted to the measured shifts of 11 sites. Four of those are complex ions, which we calculated in salts of our own choice.", "The values leave out spin–orbit coupling.", "The remaining notes are on the crystal's structure and ground state.", "The ground state's two gaps alone don't show whether spin–orbit coupling has inverted the bands.", "In an intermetallic compound, boride, carbide or silicide of a transition metal, the gap in r²SCAN can be too wide as well as too narrow."], "values": {"sites": {"Ru": {"isomer_shift_mm_per_s": -0.46, "quadrupole_coupling_mm_per_s": 0}}}, "structure": {"cell": {"a": 6.073}, "sites": [["Ti", "4a", 0, 0, 0], ["Ru", "4c", 0.25, 0.25, 0.25], ["Ir", "4d", 0.75, 0.75, 0.75], ["Ga", "4b", 0.5, 0.5, 0.5]], "relaxed_in": "r²SCAN", "starting_structure": "a calculated one from the Open Quantum Materials Database"}, "ground_state": {"method": "r²SCAN", "program": "dft", "energy_above_hull_meV_per_atom": 0, "magnetic_order": "none"}, "notes_on_the_results": {"notes": ["By Löwdin's projections, Ru's d orbitals hold 7.49 electrons. These counts move charge from anions to cations, so they compare only between sites with like neighbours, and to about 0.03 electron."]}, "run_times": {"this_property": ["r²SCAN single point with electric field gradients, 2 runs (4 atoms): 15 s (19×19×19 k-mesh) and 33 s (26×26×26 k-mesh) on 4 vCPUs (AMD EPYC).", "r²SCAN single point (4 atoms, 16×16×16 k-mesh): 12 s on 4 vCPUs (AMD EPYC).", "Together these used 4.0 vCPU-minutes."]}}